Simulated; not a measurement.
{"material": "amorphous SiO₂/largely crystalline HfO₂ with an oxide layer of 75% Ga and 25% Al", "family": "dipole layers between amorphous silica and largely crystalline hafnia", "design": {"dopant": "Al", "codopant": "Ga", "share": 75}, "added_cations_1e14_per_cm2": {"Al": 1.81, "Ga": 5.44}, "method": "Learned potentials made this structure. NEP89 quenched the two films, and PET-MAD relaxed them, and then, with every mass set to 25 u, melted the middle of the stack at 5000 K, held it at 3200 K for 4.5 ps, cooled it to 1400 K in 9 ps and then to 100 K, and relaxed it. r²SCAN at 500 eV (PAW, Γ point, dipole correction) then relaxed it for up to 12 steps, towards 0.12 eV/Å. Atoms tagged 0 stayed where the potentials put them, and those tagged 2 moved as one body. The undoped stacks' and crystalline oxides' values were calculated beforehand in the DFT code, with the same PAW files. A threshold shift is the vacuum step of a blank, which is the same stack with a layer of HfO₂, less this stack's.", "check_against_measurements": "This method missed its check: for six elements, differences between mean shifts were 0.32 V off, where 0.25 was allowed and predicting no change gives 0.44. That supports a large change's direction, and not its size. The other quantities are unchecked. Measured with Al alone, in other stacks: +40 mV for each 10¹⁴/cm² (Suarez-Segovia et al., IEEE Electron Device Letters), and +0.12 V for 0.56 nm of its oxide (Zheng et al., IEEE Transactions on Electron Devices, 2022). No measured shift was compared for Ga.", "limits": "There is no silicon channel, gate metal or fixed charge, and the layer was put at the interface by hand. The potentials have no explicit long-range electrostatics. PET-MAD's energies favour large dipoles more than r²SCAN's do, so it probably exaggerates differences between layers. The slab's free faces can set its gap. The melt's height is fixed by an assumed volume for each oxide, which the added thickness mostly repeats.", "note": "This is one small glass. Its step scatters from glass to glass by 0.6 to 1.2 V, depending on the layer, so only the mean of many is a prediction. A state's shares are as the DFT code divides it among the atoms, and another division would give other shares.", "zero_of_the_shifts": "The blank only adds HfO₂ to HfO₂, which should shift nothing, yet its vacuum step lies 0.26 ± 0.05 V from that of the stack with no layer, for an unknown cause. So the zero of these shifts is unsure by about that much, and those from the blank were mostly more negative than the measured ones.", "threshold_shift_of_all_cells_V": {"mean": 0.098, "standard_error": 0.073, "cells": 128, "mean_from_the_stack_with_no_layer": 0.363}, "r2SCAN": {"vacuum_step_hafnia_less_silica_eV": -1.883, "slab_gap_eV": 4.003, "highest_filled_state_shares": {"Si": 0.03, "O": 0.95, "Hf": 0.01, "Ga": 0.0, "Al": 0.01}, "lowest_empty_state_shares": {"Si": 0.0, "O": 0.48, "Hf": 0.49, "Ga": 0.02, "Al": 0.0}, "threshold_shift_V": 0.343, "largest_force_left_eV_per_angstrom": 0.087, "dopants": {"Al": {"effective_coordination_number": 3.67, "oxygen_bond_angstrom": 1.744, "share_of_its_oxygens_on_Si": 0.88, "share_of_its_oxygens_on_Hf": 0.12}, "Ga": {"effective_coordination_number": 4.14, "oxygen_bond_angstrom": 1.88, "share_of_its_oxygens_on_Si": 0.41, "share_of_its_oxygens_on_Hf": 0.5}}, "Si_O_Si_bridges": 39, "oxygens_on_one_Si": 18, "O_O_bonds": 0}, "structure_from_the_learned_potentials": {"cell_angstrom": [10.5, 10.5, 29.0], "elements": "Si O Si O O O O Si Si Si O Si Si O O O O O Si O O O Si Si O O Si O O Si Si O Si O O O O O Si O O Si O O O O O Si Si O O O O Si Si O O O O O O Si Si O O O O Si O Si O O O Hf Hf O Hf Hf O Hf Hf O O O O O O O O O Hf Hf Hf O O O O O O O Hf Hf Hf Hf O O O O Hf O O O Hf O O Hf O O O O O Hf O O O O O Hf O O O O Hf O Hf Hf Hf Hf O O O O O Hf Ga Ga O O O Al Al Ga O Ga O O O O O O Ga O O Ga", "tags": "11111001000011011001110101010110000100111000010100101100000111001011101122211121121121111122211112121112121211111212221211212212111211111211122111111111111111111111", "positions_angstrom": [[5.491, 8.792, 11.885], [10.471, 7.928, 10.85], [1.382, 3.948, 10.592], [0.799, 1.563, 14.581], [7.086, 0.745, 9.525], [4.228, 0.771, 6.112], [3.615, 0.023, 8.466], [10.061, 6.423, 10.249], [8.544, 1.323, 6.228], [1.654, 8.799, 6.732], [7.317, 7.693, 6.209], [6.32, 3.353, 6.264], [7.907, 1.522, 15.593], [7.293, 3.492, 9.961], [10.498, 6.438, 8.653], [6.568, 4.443, 12.754], [9.371, 1.827, 16.153], [3.289, 8.769, 6.563], [4.272, 9.977, 7.081], [6.463, 9.08, 13.182], [0.755, 10.218, 12.071], [2.992, 4.259, 10.592], [1.027, 1.058, 5.943], [6.572, 2.257, 9.282], [3.034, 5.487, 8.129], [5.06, 1.013, 13.694], [7.544, 6.204, 6.852], [8.532, 6.195, 10.647], [8.376, 9.32, 8.092], [4.44, 5.324, 14.584], [5.507, 1.044, 12.099], [3.107, 3.1, 7.238], [0.102, 6.146, 7.073], [7.594, 2.522, 5.679], [7.888, 10.376, 5.812], [2.507, 7.499, 17.542], [9.104, 5.886, 6.544], [1.35, 9.315, 8.274], [1.6, 1.156, 11.616], [9.589, 10.404, 10.156], [0.496, 5.259, 10.978], [2.081, 4.222, 7.773], [1.308, 1.248, 7.549], [0.946, 4.78, 6.766], [2.177, 1.953, 5.165], [1.086, 2.7, 11.629], [8.712, 1.345, 7.872], [7.654, 10.194, 13.132], [7.343, 9.203, 6.812], [6.665, 4.953, 6.271], [3.788, 5.476, 13.127], [1.139, 9.95, 5.685], [5.126, 10.225, 11.241], [3.616, 5.542, 9.753], [8.544, 0.18, 8.996], [5.803, 9.532, 7.204], [6.145, 2.661, 7.742], [0.892, 7.412, 6.424], [7.179, 6.339, 8.43], [5.306, 2.233, 10.88], [1.182, 3.627, 9.016], [10.381, 2.755, 15.194], [2.012, 0.276, 8.66], [4.918, 3.121, 5.427], [3.073, 6.807, 10.573], [10.025, 1.533, 5.583], [1.746, 0.892, 10.058], [10.014, 9.374, 11.352], [5.259, 5.341, 10.066], [3.613, 2.255, 5.938], [6.138, 7.774, 10.876], [8.885, 9.384, 12.48], [2.097, 9.759, 21.986], [9.103, 8.088, 23.116], [0.364, 5.651, 21.508], [0.419, 6.414, 19.55], [9.138, 2.719, 20.768], [3.866, 5.732, 17.666], [9.112, 4.662, 22.014], [5.464, 2.725, 16.59], [5.562, 8.111, 19.334], [7.354, 6.843, 23.244], [5.577, 7.138, 17.59], [9.139, 1.281, 18.937], [5.601, 1.696, 22.691], [1.902, 7.666, 13.399], [3.488, 9.255, 19.527], [2.266, 4.759, 18.134], [2.445, 9.891, 14.804], [5.476, 1.99, 18.763], [3.844, 0.36, 22.523], [7.345, 0.36, 22.535], [5.6, 8.096, 23.11], [1.455, 0.072, 17.417], [7.317, 6.484, 19.599], [8.845, 6.496, 13.863], [3.975, 1.208, 20.694], [3.855, 9.282, 23.826], [7.59, 9.103, 19.39], [9.104, 1.692, 22.707], [9.19, 7.886, 19.412], [9.203, 7.352, 15.577], [3.744, 0.626, 18.634], [3.864, 5.654, 21.506], [3.922, 6.55, 19.566], [2.102, 1.696, 22.689], [7.336, 3.771, 20.341], [2.092, 7.189, 21.31], [0.381, 5.1, 17.594], [3.86, 3.782, 20.454], [5.503, 9.925, 18.454], [4.136, 1.159, 16.573], [2.114, 2.75, 20.891], [5.614, 4.668, 22.003], [9.466, 3.537, 14.12], [0.342, 0.358, 22.534], [5.594, 7.188, 21.304], [3.853, 6.841, 23.247], [0.616, 3.689, 16.256], [0.349, 9.278, 23.835], [2.11, 1.795, 19.072], [7.191, 0.545, 18.784], [7.343, 9.281, 23.835], [5.871, 6.107, 14.784], [2.113, 4.666, 22.005], [0.354, 6.837, 23.253], [7.224, 1.256, 20.699], [7.368, 5.652, 21.506], [0.367, 3.725, 20.482], [9.142, 6.878, 17.723], [4.476, 8.774, 15.493], [5.602, 9.761, 21.974], [7.906, 4.798, 14.146], [7.587, 8.388, 15.891], [7.605, 5.257, 17.981], [2.028, 7.749, 15.535], [5.573, 2.773, 20.886], [2.099, 8.091, 23.115], [8.06, 0.312, 14.553], [3.446, 6.153, 15.645], [0.348, 1.214, 20.742], [9.106, 7.185, 21.308], [9.097, 9.755, 21.989], [1.989, 7.978, 19.399], [0.89, 0.112, 15.676], [5.934, 7.739, 15.755], [4.037, 8.371, 12.511], [2.9, 0.72, 12.418], [0.6, 6.393, 16.002], [6.901, 6.464, 10.066], [3.097, 6.844, 12.325], [5.973, 3.978, 11.192], [7.154, 0.966, 12.254], [2.462, 9.475, 12.97], [7.051, 2.884, 15.248], [0.29, 9.147, 19.368], [4.47, 3.855, 15.284], [0.183, 8.869, 15.511], [9.184, 4.231, 18.419], [8.11, 5.415, 16.084], [4.241, 0.041, 15.064], [6.949, 1.072, 16.826], [5.64, 4.456, 17.69], [0.442, 0.67, 18.872]]}, "structure_after_r2SCAN": {"cell_angstrom": [10.5, 10.5, 29.0], "elements": "Si O Si O O O O Si Si Si O Si Si O O O O O Si O O O Si Si O O Si O O Si Si O Si O O O O O Si O O Si O O O O O Si Si O O O O Si Si O O O O O O Si Si O O O O Si O Si O O O Hf Hf O Hf Hf O Hf Hf O O O O O O O O O Hf Hf Hf O O O O O O O Hf Hf Hf Hf O O O O Hf O O O Hf O O Hf O O O O O Hf O O O O O Hf O O O O Hf O Hf Hf Hf Hf O O O O O Hf Ga Ga O O O Al Al Ga O Ga O O O O O O Ga O O Ga", "tags": "11111001000011011001110101010110000100111000010100101100000111001011101122211121121121111122211112121112121211111212221211212212111211111211122111111111111111111111", "positions_angstrom": [[5.596, 8.987, 11.83], [10.54, 8.016, 10.853], [1.401, 4.046, 10.591], [1.062, 1.942, 14.472], [7.098, 0.768, 9.513], [4.228, 0.771, 6.112], [3.615, 0.023, 8.466], [10.097, 6.515, 10.246], [8.544, 1.323, 6.228], [1.654, 8.799, 6.732], [7.317, 7.693, 6.209], [6.32, 3.353, 6.264], [8.113, 1.882, 15.454], [7.449, 3.532, 9.855], [10.498, 6.438, 8.653], [6.78, 4.714, 12.602], [9.595, 2.146, 15.986], [3.289, 8.769, 6.563], [4.272, 9.977, 7.081], [6.539, 9.319, 13.147], [0.815, 10.348, 12.069], [3.009, 4.364, 10.609], [1.027, 1.058, 5.943], [6.628, 2.3, 9.268], [3.034, 5.487, 8.129], [5.175, 1.348, 13.561], [7.544, 6.204, 6.852], [8.56, 6.332, 10.641], [8.376, 9.32, 8.092], [4.64, 5.662, 14.481], [5.638, 1.237, 11.995], [3.107, 3.1, 7.238], [0.102, 6.146, 7.073], [7.594, 2.522, 5.679], [7.888, 10.376, 5.812], [2.778, 7.93, 17.432], [9.104, 5.886, 6.544], [1.35, 9.315, 8.274], [1.636, 1.275, 11.574], [9.605, 10.437, 10.149], [0.521, 5.355, 10.982], [2.081, 4.222, 7.773], [1.308, 1.248, 7.549], [0.946, 4.78, 6.766], [2.177, 1.953, 5.165], [1.093, 2.797, 11.612], [8.712, 1.345, 7.872], [7.766, 10.403, 13.088], [7.343, 9.203, 6.812], [6.665, 4.953, 6.271], [3.935, 5.722, 13.053], [1.139, 9.95, 5.685], [5.203, 10.409, 11.191], [3.647, 5.612, 9.735], [8.544, 0.18, 8.996], [5.803, 9.532, 7.204], [6.145, 2.661, 7.742], [0.892, 7.412, 6.424], [7.179, 6.339, 8.43], [5.436, 2.389, 10.761], [1.199, 3.664, 9.034], [10.614, 3.115, 15.076], [2.012, 0.276, 8.66], [4.918, 3.121, 5.427], [3.114, 6.923, 10.497], [10.025, 1.533, 5.583], [1.726, 0.955, 10.024], [10.089, 9.464, 11.362], [5.299, 5.464, 10.062], [3.613, 2.255, 5.938], [6.26, 7.984, 10.824], [8.981, 9.518, 12.515], [2.358, 10.268, 21.853], [9.364, 8.596, 22.983], [0.625, 6.16, 21.375], [0.668, 6.892, 19.404], [9.395, 3.228, 20.609], [4.134, 6.146, 17.565], [9.374, 5.17, 21.881], [5.711, 3.119, 16.489], [5.865, 8.536, 19.177], [7.615, 7.351, 23.111], [5.878, 7.553, 17.435], [9.389, 1.775, 18.807], [5.862, 2.204, 22.558], [2.031, 7.901, 13.341], [3.68, 9.766, 19.404], [2.528, 5.186, 18.025], [2.634, 10.205, 14.712], [5.736, 2.448, 18.64], [4.105, 0.869, 22.39], [7.606, 0.868, 22.402], [5.862, 8.605, 22.977], [1.668, 0.513, 17.291], [7.562, 6.973, 19.469], [9.105, 6.814, 13.695], [4.222, 1.72, 20.567], [4.117, 9.791, 23.693], [7.882, 9.575, 19.238], [9.365, 2.2, 22.574], [9.454, 8.336, 19.255], [9.44, 7.697, 15.408], [3.993, 1.088, 18.531], [4.125, 6.163, 21.374], [4.205, 7.031, 19.432], [2.364, 2.204, 22.556], [7.587, 4.269, 20.241], [2.353, 7.697, 21.177], [0.63, 5.477, 17.498], [4.124, 4.289, 20.32], [5.754, 10.374, 18.393], [4.385, 1.55, 16.461], [2.382, 3.248, 20.751], [5.875, 5.177, 21.87], [9.699, 3.901, 14.009], [0.604, 0.866, 22.4], [5.855, 7.696, 21.171], [4.114, 7.349, 23.114], [0.8, 4.041, 16.186], [0.61, 9.786, 23.702], [2.363, 2.278, 18.933], [7.447, 1.004, 18.683], [7.604, 9.789, 23.702], [6.079, 6.45, 14.611], [2.374, 5.174, 21.872], [0.615, 7.345, 23.12], [7.481, 1.757, 20.573], [7.63, 6.161, 21.373], [0.633, 4.232, 20.344], [9.335, 7.321, 17.572], [4.685, 9.146, 15.4], [5.864, 10.269, 21.841], [8.126, 5.152, 13.987], [7.818, 8.736, 15.65], [7.832, 5.735, 17.828], [2.262, 8.115, 15.458], [5.834, 3.276, 20.762], [2.361, 8.6, 22.982], [8.189, 0.649, 14.441], [3.692, 6.531, 15.549], [0.607, 1.71, 20.604], [9.367, 7.693, 21.175], [9.358, 10.264, 21.856], [2.232, 8.462, 19.259], [1.086, 0.481, 15.557], [6.154, 8.107, 15.551], [4.15, 8.538, 12.426], [2.989, 0.891, 12.307], [0.835, 6.759, 15.933], [6.938, 6.619, 10.048], [3.177, 7.035, 12.239], [6.188, 4.122, 11.082], [7.282, 1.125, 12.136], [2.616, 9.674, 12.895], [7.273, 3.252, 15.114], [0.529, 9.614, 19.241], [4.682, 4.214, 15.209], [0.393, 9.233, 15.422], [9.391, 4.693, 18.34], [8.349, 5.788, 15.928], [4.409, 0.408, 14.967], [7.19, 1.47, 16.722], [5.893, 4.884, 17.563], [0.692, 1.16, 18.735]]}, "run_times": ["melt and quench of 2 cells with the learned potential PET-MAD, 64 runs (164 atoms): 2,758 to 4,999 s each on 4 vCPUs (AMD EPYC, Intel Xeon).", "r²SCAN relaxation, 128 runs (164 atoms): 114 to 558 s each on 16 vCPUs (AMD EPYC, Intel Xeon).", "HSE06 single point, 4 runs (164 atoms): 427 to 525 s each on 16 vCPUs (AMD EPYC)."]}